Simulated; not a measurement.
{"formula": "Hf3ZrO8", "space_group": "I-42m", "property": "electric field gradients and quadrupole couplings", "method": {"name": "r²SCAN", "program": "dft", "known_error": "In our tests on 74 crystals, 83 quadrupole couplings of various elements lay typically 10% from the measured ones, and within 25% four times in five, though small ones can be far off."}, "notes": ["The gradients are for atoms at rest. Vzz is the tensor's principal value of largest size. A coupling is the size of eQVzz/h, for the isotope's tabulated quadrupole moment Q (Stone, IAEA, INDC(NDS)-0833, 2021). A site's number counts its element's sites in the structure's order.", "Spin–orbit coupling is left out, which can move the gradients at and beside Hf. In our tests it moved some heavy elements' by next to nothing, and Bi's in Bi₂Se₃ by over half.", "The remaining notes are on the crystal's structure and ground state.", "The gap in r²SCAN is typically 20 to 30% too narrow, by our tests."], "values": {"sites": {"Hf1": {"Vzz_1e21_V_per_m2": 14.8, "asymmetry": 0.0, "isotope": "177Hf", "quadrupole_coupling_size_MHz": 1204, "highest_NQR_line_MHz": 258}, "Hf2": {"Vzz_1e21_V_per_m2": 15.8, "asymmetry": 0.0, "isotope": "177Hf", "quadrupole_coupling_size_MHz": 1290, "highest_NQR_line_MHz": 276}, "Zr": {"Vzz_1e21_V_per_m2": 5.96, "asymmetry": 0.0, "isotope": "91Zr", "quadrupole_coupling_size_MHz": 25.3, "highest_NQR_line_MHz": 7.6}, "O1": {"Vzz_1e21_V_per_m2": 0.97, "asymmetry": 0.08, "Vzz_axis": "at right angles to c", "isotope": "17O", "quadrupole_coupling_size_MHz": 0.602, "highest_NQR_line_MHz": 0.18}, "O2": {"Vzz_1e21_V_per_m2": 0.75, "asymmetry": 0.36, "Vzz_axis": "at right angles to c", "isotope": "17O", "quadrupole_coupling_size_MHz": 0.462, "highest_NQR_line_MHz": 0.135}}}, "structure": {"cell": {"a": 5.067, "c": 10.419}, "sites": [["Hf", "2a", 0, 0, 0], ["Hf", "4d", 0, 0.5, 0.25], ["Zr", "2b", 0, 0, 0.5], ["O", "8i", 0.2487, 0.2487, 0.0985], ["O", "8i", 0.2498, 0.2498, 0.3478]], "relaxed_in": "r²SCAN", "starting_structure": "an ordered model of a disordered alloy, made by putting other elements into a structure from the Materials Project or the Crystallography Open Database and relaxing it with the learned potential PET-OMat"}, "ground_state": {"method": "r²SCAN", "program": "dft", "energy_above_hull_meV_per_atom": 43, "magnetic_order": "none"}, "notes_on_the_results": {"notes": ["By Löwdin's projections, O1's p orbital along the axis of Vzz holds 1.67 electrons, and the two across it 1.67 each on average; O2's p orbital along the axis of Vzz holds 1.68 electrons, and the two across it 1.67 each on average. These counts move charge from anions to cations, so they compare only between sites with like neighbours, and to about 0.03 electron. In our tests an imbalance of under 0.2 electron followed the gradient poorly."]}, "run_times": {"this_property": ["r²SCAN single point with electric field gradients (12 atoms, 288 k-points): 13 s on 4 vCPUs (Intel Xeon).", "r²SCAN single point (12 atoms, 288 k-points): 26 s on 4 vCPUs (Intel Xeon).", "Together these used 2.6 vCPU-minutes."]}}